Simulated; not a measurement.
{"formula": "Dy3TmS6", "space_group": "R-3", "property": "refractive index and optical absorption", "method": {"name": "r²SCAN+rVV10 by independent particles, moved to HSE06's gap, without excitons, local fields, phonons or spin–orbit coupling", "program": "our DFT code", "known_error": "We have no test with 4f electrons held in the core, and in our tests on 54 other crystals with direct gaps over 1.2 eV, it missed the refractive index measured below the gap by 3% on average."}, "notes": ["The 4f electrons of Dy and Tm are held in the core, so every transition from or to them is missing, and the real crystal can absorb light below these onsets.", "The onsets share the error of HSE06's gap. In our tests on six semiconductors with 4f electrons in the core, HSE06's gap was narrower than the measured one, mostly an edge of absorption, by 0.35 eV on average and by up to 0.6.", "The remaining notes are on the crystal's structure and ground state.", "Dy and Tm are calculated as trivalent, with their 4f electrons held in the core, so those moments and levels are left out. Their PAW files are pslibrary's, regenerated with an added f projector that was set by agreement with VASP.", "Tm's empty 4f level may really lie below the conduction band, and narrow the gap.", "The gap in r²SCAN+rVV10 is usually too narrow, unless a real 4f level lies inside it."], "structure": {"cell": {"a": 11.344, "c": 13.467}, "sites": [["Dy", "18f", 0.0501, 0.2705, 0.2021], ["Tm", "3a", 0, 0, 0], ["Tm", "3b", 0, 0, 0.5], ["S", "18f", 0.0193, 0.2105, 0.3973], ["S", "18f", 0.0312, 0.1932, 0.8765]], "relaxed_in": "r²SCAN+rVV10", "starting_structure": "a calculated one from the Alexandria database"}, "values": {"refractive_index_at_long_wavelengths": 2.34, "electronic_permittivity": 5.48, "refractive_index_at_589_nm": 2.46, "refractive_index_at_589_nm_by_polarisation": {"across c": 2.47, "along c": 2.43}, "birefringence_at_long_wavelengths": 0.034, "birefringence_at_589_nm": 0.035, "abbe_number": 16, "onset_of_direct_absorption_at_1_per_μm_eV": 3.73, "onset_above_band_gap_eV": 0.12, "onset_of_direct_absorption_at_10_per_μm_eV": 4.02, "direct_absorption_at_589_nm_per_μm": 0, "efficiency_of_an_ideal_solar_cell_0.5_μm_thick_by_direct_absorption_percent": 0.5}, "ground_state": {"method": "r²SCAN+rVV10", "program": "our DFT code", "energy_above_hull_meV_per_atom": 43, "magnetic_order_without_4f_moments": "none"}, "notes_on_the_results": {"notes": ["Every transition is moved up by 0.60 eV, which makes the least direct gap 3.64 eV, as in HSE06. The band gap in HSE06 is 3.62 eV, and without phonons nothing is absorbed between the two.", "The transition across r²SCAN+rVV10's least direct gap, at Γ, is weak: its Kane energy 2|p|²/m is 0.24 eV, as a mean over polarisations (0.20 across c and 0.30 along c). Several states lie at each end, and the Kane energy is summed over those at one end. The first transition at that point whose mean Kane energy is 1 eV or more lies 0.48 eV higher.", "Some polarisation reaches 1 per μm at 3.68 eV, and at 3.76 eV all of them do, a spread of 0.08 eV. By axis, it is first reached at 3.76 eV across c and 3.68 eV along c.", "Up to 11 eV, the mean ε₂, smoothed by 0.1 eV, has peaks of 8.1 at 6.1 eV and 7.3 at 7.9 eV."]}, "run_times": {"this_property": ["Our DFT code, HSE06 single point with band energies (20 atoms, 3×3×3 k-mesh, bands at 4 k-points): 3.6 min on 16 vCPUs (AMD EPYC).", "Our DFT code, r²SCAN+rVV10 single point with independent-particle optics (20 atoms, 54 k-points, 211 bands, k·p interpolation between the k-points): 24 s on 16 vCPUs (AMD EPYC).", "Our DFT code, r²SCAN+rVV10 single point with independent-particle optics (20 atoms, 54 k-points, 1 k-point for the optics, 81 empty bands): 12 s on 16 vCPUs (AMD EPYC).", "Together these used 68 vCPU-minutes."]}}